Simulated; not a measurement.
{"formula": "AgCl", "space_group": "Fm-3m", "property": "lattice thermal conductivity", "of": {"temperature_K": 600}, "method": {"name": "the phonons' Boltzmann equation with three-phonon, four-phonon and isotope scattering, and wave-like tunnelling between branches, on forces from r²SCAN", "program": "Our DFT code, phono3py 4.13 and FourPhonon 1.3, with our own scripts for the force constants", "known_error": "In our tests near 300 K, some in PBEsol, crystals that were too anharmonic for this method or had imaginary modes came out at 0.3 to 4 times the measured value."}, "notes": ["Wavevectors q are in the reciprocal axes of the conventional cell.", "The remaining notes are on the crystal's structure and ground state.", "r²SCAN puts Cu's and Ag's filled d levels too high, so such a compound's gap is typically 1 to 2 eV too narrow, and can close."], "caution": "Some of these results are doubtful; see the notes after them.", "structure": {"cell": {"a": 5.545}, "sites": [["Ag", "4a", 0, 0, 0], ["Cl", "4b", 0.5, 0.5, 0.5]], "relaxed_in": "r²SCAN", "starting_structure": "a calculated one from the Materials Project"}, "values": {"conductivity_W_per_m_K": null}, "measured": ["The measured thermal conductivity of the lattice is 1 W/(m K), at 300 K, by the transient plane source technique (quoted by Toher et al., arXiv:1407.7789, 2014).", "Defects scatter too, so a real sample's value tends to lie below a perfect crystal's."], "ground_state": {"method": "r²SCAN", "program": "our DFT code", "energy_above_hull_meV_per_atom": 0, "magnetic_order": "none"}, "notes_on_the_results": {"notes": ["The conductivity isn't settled, since in displacements as large as thermal motion's at 600 K the cubic forces are 56.8% of the harmonic ones, and we trust force constants of the lattice at rest only up to 30%. The fitted force constants give no imaginary phonon.", "Its phonons' widths are on average 63.6% of their frequencies, counting none as over 100%, where we trust this perturbation theory only up to 8%. The solution itself came to 0.42 W/(m K), as a mean over directions. That and the figures below may be far off, and count as no values. In our tests, crystals that were too anharmonic mostly came out at 0.4 to 0.9 times their measured conductivities, but CuI at 4 times. The force constants were fitted to the forces in 72 randomly displaced supercells, with Born charges found by perturbation theory in our DFT code with r²SCAN.", "The heat capacity is 1.93 MJ/(m³ K). In displacements as large as classical thermal motion's, the cubic forces are 57% of the harmonic ones. The strongest bonds set that figure, which says little of a loosely held atom. Over all the modes, most of which carry little heat, the phonons' widths are on average 63.6% of their frequencies. Four-phonon collisions make 32% of the scattering of those that carry the heat.", "Half of the heat is carried by phonons below 45 cm⁻¹, and nine tenths below 126, in a spectrum that reaches 196. Half is carried by free paths of over 0.53 nm, in modes that hold 8.4% of the heat capacity. Half is carried by phonons that are faster than 1.8 km/s, and half by those that live longer than 0.37 ps. These medians follow whichever modes still carry the heat, so more scattering can raise them.", "By frequency, in steps of 20 cm⁻¹ from zero, the shares of the heat are 15, 28, 22, 12, 4, 7, 7 and 3%, with 2% above 160. By branch, counted from the lowest at each wavevector, they are 21, 27, 30, 10, 10 and 2%.", "These are the 8 modes with the largest shares of the heat on this mesh of 9,261 wavevectors, each with its number of equivalent wavevectors, its frequency, speed and lifetime, and their joint share: branch 3 at q = (1/21, 1/21, 1/21), ×8, 16 cm⁻¹, 3.2 km/s, 6.3 ps, 4.2%; branch 3 at q = (1/7, 1/21, 1/21), ×24, 32 cm⁻¹, 3.2 km/s, 1.2 ps, 1.8%; branch 3 at q = (2/21, 2/21, 0), ×12, 26 cm⁻¹, 3.1 km/s, 2.2 ps, 1.6%; branch 3 at q = (2/21, 0, 0), ×6, 20 cm⁻¹, 3.5 km/s, 2.6 ps, 1.5%; branch 3 at q = (1/7, 1/7, 1/21), ×24, 40 cm⁻¹, 2.9 km/s, 0.97 ps, 1.0%; branch 2 at q = (1/7, 1/21, 1/21), ×24, 12 cm⁻¹, 1.6 km/s, 2.8 ps, 1.0%; branch 3 at q = (2/21, 2/21, 2/21), ×8, 31 cm⁻¹, 3.0 km/s, 2.0 ps, 0.8%; branch 1 at q = (1/7, 1/21, 1/21), ×24, 11 cm⁻¹, 1.2 km/s, 4.1 ps, 0.8%. The modes nearest Γ also stand for the longer waves that the mesh misses, so their shares, and those of the lowest frequencies, depend on the mesh. The four-phonon rates are sampled at random, so the lifetime and share of a mode that is scattered mostly that way can be far off.", "It would be 27% higher without four-phonon scattering, the same with one isotope of each element, and the same by relaxation times. Tunnelling between modes gives 45% of it, or 0.19 W/(m K), which is left out of the shares of the heat above. Our own correction for the longest sound waves, which phono3py's mesh samples poorly, gives 3% of the conductivity. In grains of 100 nm, whose walls scatter every phonon, it is 0.42 W/(m K), or 100% as much. That includes 0.19 W/(m K) of tunnelling, which was calculated again with the walls' scattering added to the modes' widths. Of the heat in those grains, tunnelling aside, half is carried below 46 cm⁻¹ and nine tenths below 126, and the lowest three branches carry 78%. Tunnelling isn't calculated again for the mean values without four-phonon scattering and with one isotope of each element, but is held at 0.19 W/(m K).", "By the fitted force constants, the lowest optical mode at Γ is 116 cm⁻¹, with 75% of its kinetic energy on Cl and 25% on Ag; and the lowest mode of the waves that double the cell, at X, is 32 cm⁻¹, moving the atoms mostly across the wavevector, with 86% of its kinetic energy on Ag and 14% on Cl. Under 40 cm⁻¹ the fit can be off by tens of cm⁻¹, and can hide a weak instability. A mode can be low because its atoms are heavy, so these shares needn't show which atom is held most loosely.", "At 600 K its phonons are strongly damped. Heat then also shifts their frequencies, which is left out, and can change the value by a third or more.", "A separate calculation of its harmonic spectrum, by frozen waves, found no imaginary mode at its own wavevectors.", "The remaining notes are on the crystal's structure and ground state.", "The crystal's relaxation began in space group P2_1/m with 4 atoms in the primitive cell, and ended within 0.03 Å of the higher symmetry of space group Fm-3m.", "Only estimates put some other structures of this formula higher, so one may still be lower. They rest partly on a stored DFT result in VASP's r²SCAN+rVV10, shifted by a fit to the scale of our DFT code's r²SCAN, and partly on structures that a learned potential relaxed, and DFT didn't."]}, "run_times": {"this_property": ["Drawing of randomly displaced supercells: 1 s on 4 vCPUs (AMD EPYC).", "Our DFT code, r²SCAN single point, 66 runs: from 7 s (18 atoms, 12 k-points) to 23 s (26 atoms, 18 k-points) on 4 vCPUs (AMD EPYC), summing to 16 min.", "Our DFT code, r²SCAN single point, 10 runs: from 5 s (28 atoms, 18 k-points) to 19 s (30 atoms, 3×3×3 k-mesh) on 16 vCPUs (AMD EPYC), summing to 1.8 min.", "Our DFT code, r²SCAN DFPT permittivity and Born charges with their ground state (2 atoms, 6×6×6 k-mesh, further k-points of its own for the field's response): 7 s on 4 vCPUs (AMD EPYC).", "phono3py and FourPhonon, phonon Boltzmann transport with three-phonon scattering and randomly sampled four-phonon processes, after a fit of force constants to given forces (2 atoms, 9,261 three-phonon q-points): 2.0 min on 16 vCPUs (AMD EPYC).", "Together these used 2.1 vCPU-hours."]}}